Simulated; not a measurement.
{"formula": "Cs3Mg2HgF9", "space_group": "P-3m1", "property": "refractive index and optical absorption", "method": {"name": "r²SCAN by independent particles, moved to HSE06's gap, without excitons, local fields, phonons or spin–orbit coupling", "program": "dft", "known_error": "In our tests on 54 crystals with direct gaps over 1.2 eV, it missed the refractive index measured below the gap by 3% on average, while Abbe numbers were about a quarter too high, and absorption near the edge was often only half the measured."}, "notes": ["If p, d or f levels of Hg form a band edge, spin–orbit coupling mixes them, which can brighten a weak or forbidden transition, though not one that parity forbids.", "The onsets rest on HSE06's gap, which is too narrow in such halides, and leave out excitons, which lower a real edge and so take back part of that error. In our tests on five, that gap lay from 1.5 eV under the measured edge of absorption to 0.3 above it.", "The remaining notes are on the crystal's structure and ground state.", "The gap of a halide in r²SCAN is typically 25 to 35% too narrow, by our tests."], "caution": "Some of these results are doubtful; see the notes after them.", "values": {"refractive_index_at_long_wavelengths": 1.58, "electronic_permittivity": 2.49, "refractive_index_at_589_nm": 1.59, "birefringence_at_long_wavelengths": 0.001, "birefringence_at_589_nm": 0.001, "abbe_number": 68, "onset_of_direct_absorption_at_1_per_μm_eV": 5.76, "onset_above_band_gap_eV": 0.42, "onset_of_direct_absorption_at_10_per_μm_eV": 6.11, "direct_absorption_at_589_nm_per_μm": 0, "efficiency_of_an_ideal_solar_cell_0.5_μm_thick_by_direct_absorption_percent": 0.0}, "structure": {"cell": {"a": 6.073, "c": 7.481}, "sites": [["Cs", "1a", 0, 0, 0], ["Cs", "2d", "1/3", "2/3", 0.3375], ["Mg", "2d", "1/3", "2/3", 0.8494], ["Hg", "1b", 0, 0, 0.5], ["F", "3e", 0.5, 0, 0], ["F", "6i", 0.1786, 0.8214, 0.686]], "relaxed_in": "r²SCAN", "starting_structure": "a calculated one from the Alexandria database"}, "ground_state": {"method": "r²SCAN", "program": "dft", "energy_above_hull_meV_per_atom": 16, "magnetic_order": "none"}, "notes_on_the_results": {"notes": ["Every transition is moved up by 1.37 eV, which makes the least direct gap 5.43 eV, as in HSE06. The band gap in HSE06 is 5.35 eV, and without phonons nothing is absorbed between the two.", "The transition across r²SCAN's least direct gap, at Γ, is forbidden or nearly so: its Kane energy 2|p|²/m is under 0.01 eV. The first transition at that point whose mean Kane energy is 1 eV or more lies 0.38 eV higher.", "Direct absorption that is under 1 per μm, but can still matter in a thick piece, begins at the least direct gap of 5.43 eV.", "The polarisations' onsets lie close together: their spread, from where one reaches 1 per μm to where all do, is 0.05 eV.", "Up to 12 eV, the mean ε₂, smoothed by 0.1 eV, has peaks of 0.64 at 6.2 eV and 1.2 at 8.1 eV.", "Spin–orbit coupling, which is left out, narrows the least direct gap by 0.10 eV, and may move the onsets by as much."]}, "run_times": {"this_property": ["HSE06 single point with band energies (15 atoms, 18 k-points, bands at 2 k-points): 33 s on 16 vCPUs (Intel Xeon).", "r²SCAN single point with independent-particle optics (15 atoms, 100 k-points, 115 bands, k·p interpolation between the k-points): 54 s on 4 vCPUs (Intel Xeon).", "r²SCAN single point with independent-particle optics (15 atoms, 100 k-points, 1 k-point for the optics, 28 empty bands): 22 s on 4 vCPUs (Intel Xeon).", "Together these used 14 vCPU-minutes."]}}